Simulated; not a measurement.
{"material": "amorphous Hf₅₅Ti₃₀Y₁₅ oxide", "nominal_atomic_percent": {"Hf": 18.8, "O": 65.81, "Ti": 10.26, "Y": 5.13}, "how_its_cells_were_made": "The learned potential PET-MAD-S 1.6 cooled 6 melts of about 101 atoms (starting temperature 4100 to 4400 K) at 89 to 97 K/ps, with its pressure corrected to DFT's, to 45% of their starting temperature, and then to 300 K in a few ps. VASP, in r²SCAN+rVV10 without spin, then relaxed each glass's atoms and volume at 0 K. Springs kept the hot anions from pairing. So fast a quench leaves more disorder than a real glass has, and the composition may really crystallise or unmix.", "cell": "Number 3 of 6. One cell's values scatter about the glass's.", "atoms_in_the_cell": {"Hf": 19, "O": 67, "Ti": 10, "Y": 6}, "structure": {"method": "A learned potential's quench, last relaxed in r²SCAN+rVV10 by our DFT code.", "cubic_cell_side_angstrom": 10.884, "positions_angstrom": {"Hf": [[5.56, 5.09, 4.77], [9.39, 2.36, 0.21], [3.79, 0.12, 7.46], [4.54, 7.56, 7.07], [7.29, 4.6, 7.39], [1.69, 2.37, 7.0], [7.72, 7.22, 9.33], [3.71, 4.18, 1.68], [0.2, 0.39, 2.13], [0.69, 3.38, 3.35], [9.24, 2.22, 8.02], [9.43, 0.62, 5.39], [7.77, 7.46, 5.88], [4.51, 1.71, 10.51], [0.13, 8.43, 0.27], [3.52, 1.83, 3.77], [1.18, 0.39, 9.57], [6.13, 1.94, 5.87], [6.75, 4.17, 10.68]], "O": [[7.57, 1.18, 4.75], [7.15, 9.41, 2.32], [9.54, 7.3, 10.35], [6.41, 5.35, 9.04], [7.95, 1.23, 1.15], [1.58, 3.97, 1.55], [7.41, 2.53, 7.29], [9.67, 0.96, 9.56], [4.58, 8.51, 0.14], [10.16, 4.91, 3.16], [7.34, 9.24, 10.25], [8.36, 6.31, 7.65], [9.7, 0.05, 3.52], [0.04, 9.6, 9.39], [2.94, 1.5, 5.69], [10.12, 2.3, 2.14], [0.71, 4.15, 5.3], [5.21, 0.22, 6.02], [9.53, 6.43, 5.18], [3.01, 0.25, 10.31], [1.66, 6.96, 6.91], [9.41, 4.1, 7.06], [10.48, 9.88, 6.41], [1.42, 9.89, 1.29], [9.62, 9.83, 1.23], [7.62, 4.26, 5.06], [8.34, 3.36, 9.58], [3.82, 6.37, 8.58], [1.83, 7.7, 10.37], [8.19, 3.84, 1.24], [5.9, 8.56, 5.81], [4.55, 8.45, 3.12], [1.4, 6.62, 4.36], [7.23, 6.2, 0.36], [9.71, 2.68, 4.53], [8.44, 8.64, 7.78], [3.9, 9.13, 8.37], [3.58, 1.79, 1.67], [0.95, 2.41, 8.95], [5.39, 2.8, 4.15], [3.87, 6.07, 5.6], [2.82, 3.75, 3.63], [10.8, 8.66, 3.76], [5.7, 2.92, 9.45], [3.15, 3.45, 10.42], [5.33, 0.29, 8.88], [6.18, 6.19, 6.54], [2.38, 4.24, 7.17], [5.41, 3.83, 6.56], [4.27, 10.88, 3.51], [0.65, 1.56, 0.39], [1.76, 0.19, 7.67], [8.35, 9.15, 4.87], [6.78, 6.64, 4.19], [8.84, 7.34, 2.59], [5.43, 3.29, 1.01], [1.4, 1.38, 3.41], [5.6, 0.02, 0.48], [3.85, 5.84, 0.51], [3.36, 9.09, 5.78], [3.55, 2.01, 8.17], [10.67, 1.71, 6.64], [10.58, 4.1, 10.7], [8.55, 0.4, 7.26], [5.0, 5.31, 2.84], [0.33, 6.92, 1.65], [6.01, 8.01, 8.55]], "Ti": [[5.46, 9.51, 9.59], [9.59, 4.5, 5.3], [3.49, 7.16, 10.22], [4.77, 9.45, 4.63], [2.07, 5.59, 5.88], [10.72, 6.81, 3.45], [1.31, 3.27, 10.73], [8.94, 9.09, 3.16], [7.43, 10.37, 0.84], [9.57, 9.93, 8.01]], "Y": [[3.68, 10.1, 1.53], [6.14, 7.17, 2.2], [7.98, 2.63, 3.12], [9.43, 5.7, 1.03], [4.19, 4.18, 8.41], [1.18, 8.59, 5.62]]}}, "density": {"method": "The volume that VASP's r²SCAN+rVV10 gave after the learned potential's quench.", "known_error": "It was 4% from the measured density (root mean square) in 45 oxide glasses and dense films.", "g_per_cm3": 7.05}, "thermal_conductivity": {"method": "Calculated by the harmonic theory of Allen and Feldman, in r²SCAN+rVV10 without spin, by our plane-wave PAW DFT code. That relaxed the cell's atoms again at its volume, to 0.003 eV/Å, and found its force constants by perturbation theory, at 500 eV and Γ. They were interpolated to 4×4×4 wavevectors, with the long-ranged forces of the Born charges. A mode's diffusivity sums its couplings to the others by the heat flux, and we gave that sum's delta function a Gaussian's standard deviation of 1.1 meV, which is four spacings of the lower half of the modes. The modes have Bose–Einstein statistics, and the structure is frozen at every temperature. Anharmonicity, the long free paths of sound waves, any electrons' heat and a film's interfaces are left out.", "known_error": "It usually reads low, and it failed its check on films. For about 55 bulk oxide glasses at room temperature, it gave a median 0.8 of the measured value, and 0.65 to 1.1 for eight in ten. About a quarter of those were measured as diffusivities, which we multiplied by our own heat capacities. For 19 oxide and nitride films the median was 0.8 too, but that range was 0.5 to 1.6, and it predicted the changes between one laboratory's films no better than assuming none. In–Zn and In–Ga–Zn oxides read 0.45 to 0.75, and no oxide of Hf or Zr could be checked. Other temperatures are nearly unchecked, and the cold values can be much lower still, as Si₃N₄'s was at 100 K.", "at_300_k_w_per_m_k": 0.818, "along_x_y_and_z_at_300_k_w_per_m_k": [0.783, 0.818, 0.852], "by_temperature_w_per_m_k": {"100 K": 0.391, "150 K": 0.548, "200 K": 0.667, "250 K": 0.754, "300 K": 0.818, "400 K": 0.897, "500 K": 0.942, "600 K": 0.969}}, "dielectric_response": {"method": "Perturbation theory in r²SCAN+rVV10 by our DFT code, on a shifted 2×2×2 mesh, with the ions' part from the harmonic modes at Γ. One soft mode can dominate that part in a cell.", "known_error": "These weren't themselves checked against measurements. In 356 oxide cells both constants were a median 2% above those of a method in VASP, whose static constant erred by about 25% against measured oxides. That one was 1.6 to 1.8 times too high for five of nine films with much La or Zr, and only 0.4 to 0.6 of the four highest measured constants, those of Nb₂O₅, SrTa₂O₆, LaLuO₃ and a bismuth borate.", "electronic_dielectric_constant": 4.43, "static_dielectric_constant": 23.0, "mean_born_charges_e": {"Hf": 5.04, "O": -2.47, "Ti": 4.6, "Y": 3.97}}, "run_times": ["r²SCAN+rVV10 relaxation, perturbation theory with a field and Allen–Feldman sums in our DFT code (102 atoms): 825 s on 16 vCPUs (AMD EPYC)."]}